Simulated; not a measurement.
{"formula": "CeDyN2", "space_group": "R-3m", "property": "magnetic ground state among collinear orders", "method": {"name": "r²SCAN", "program": "our DFT code", "known_error": "On compounds of Ce, Yb and the actinides in our tests, it told rightly whether a magnet has a net moment or is an antiferromagnet in 29 of 41, and gave moments to 30 of 43 that have no magnetic order. Its competing phases and elements may have used any of our builds. Put on one zero, their energies agreed within 0.13 meV per atom in nine of ten, but about one magnetic run in fifty ended in another state."}, "notes": ["The moments are spins alone, and a site's is that within a sphere whose radius is about 0.4 of its atom's shortest bond.", "Dy is calculated as trivalent, with its 4f electrons held in the core, so their moment and levels are left out. Its PAW file is pslibrary's, regenerated with an added f projector that was set by agreement with VASP.", "r²SCAN leaves the 4f electron of trivalent Ce at the Fermi level, which can make an insulator a metal. A partly filled 4f shell has several states in r²SCAN, and a calculation can end in one that is up to 0.1 eV per atom above the lowest.", "r²SCAN can give a metal moments that are too large, or that the real one lacks, and can choose the wrong order.", "The moment on Ce is the spin alone, without the orbital moment, which opposes the spin and is usually larger."], "caution": "Some of these results are doubtful; see the notes after them.", "structure": {"cell": {"a": 3.518, "c": 17.306}, "sites": [["Ce", "3a", 0, 0, 0], ["Dy", "3b", 0, 0, 0.5], ["N", "6c", 0, 0, 0.2481]], "relaxed_in": "r²SCAN", "starting_structure": "a calculated one from the Alexandria database"}, "values": {"magnetic_order_without_the_4f_moments_of_Dy": "antiferromagnetic", "kind_of_order_is_decided_in_this_method": false, "net_moment_without_the_4f_moments_of_Dy_μB_per_formula_unit": 0.0, "site_moments_without_the_4f_moments_of_Dy_μB": {"Ce": [0.53, -0.53]}, "list_of_orders": [{"order": "parallel spins", "energy_meV_per_magnetic_atom": 0}, {"order": "the ground state's order (spins opposed in none of the Ce–Ce pairs at 3.52 Å, none at 6.09 Å and all at 6.12 Å)", "energy_meV_per_magnetic_atom": 1.5}, {"order": "spins opposed in 1/3 of the Ce–Ce pairs at 3.52 Å, 2/3 at 6.09 Å and 1/6 at 6.12 Å", "energy_meV_per_magnetic_atom": 8.6}, {"order": "spins opposed in 1/3 of the Ce–Ce pairs at 3.52 Å, 2/3 at 6.09 Å and 1/3 at 6.12 Å", "energy_meV_per_magnetic_atom": 9.1}]}, "ground_state": {"method": "r²SCAN", "program": "our DFT code", "energy_above_hull_meV_per_atom": 14}, "notes_on_the_results": {"notes": ["By their coarse meshes of k-points, the list's energies can be several meV off.", "The magnetic order is undecided, since the lowest states are too close to rank with confidence. One of them has a net moment of 0.6 μB per formula unit, and the values are for another. Spins are parallel out to 6.09 Å, and opposed in all of the Ce–Ce pairs at 6.12 Å and in none at 7.04 Å. The spins form alternating (001) layers, 5.8 Å apart.", "This is the lowest state found from 13 collinear starts. The list's distances and energies, per Ce, are from rougher runs with fewer k-points, on the structure relaxed from parallel spins. With the full k-points, and relaxed only where that promised a gain, this state lies 2.9 meV per Ce below parallel spins. Relaxing this order promised next to no gain, so its structure is the one to which the parallel start relaxed. The list leaves out further states, from +15.8 up."]}}